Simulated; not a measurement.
{"formula": "Y3MgZn2", "space_group": "P4/mmm", "property": "electric field gradients and quadrupole couplings", "method": {"name": "r²SCAN", "program": "dft", "known_error": "In our tests on 74 crystals, none a known magnet or with a U, 83 quadrupole couplings lay typically 10% from the measured ones, but small ones can be far off, and in four salts with nearly degenerate d orbitals Fe's Mössbauer splittings were mostly 1.6 to 3 times too large."}, "notes": ["The gradients are for atoms at rest. Vzz is the tensor's principal value of largest size. A coupling is the size of eQVzz/h, for the isotope's tabulated quadrupole moment Q (Stone, IAEA, INDC(NDS)-0833, 2021). A site's number counts its element's sites in the structure's order.", "The gradients are those of the magnetic state, whose order, uneven filling of the orbitals or slight distortion can give a site a gradient or an asymmetry that the structure's symmetry forbids. Where it makes a site's atoms differ, the largest is given. An NQR line leaves out the hyperfine field of that order, which would split it."], "caution": "Some of these results are doubtful; see the notes after them.", "values": {"sites": {"Y1": {"Vzz_1e21_V_per_m2": 0.61, "asymmetry": 0.0}, "Y2": {"Vzz_1e21_V_per_m2": 0.31, "asymmetry": 0.0}, "Mg": {"Vzz_1e21_V_per_m2": -0.01}, "Zn": {"Vzz_1e21_V_per_m2": -0.23, "asymmetry": 0.0, "Vzz_axis": "along c", "isotope": "67Zn", "quadrupole_coupling_size_MHz": 0.667, "highest_NQR_line_MHz": 0.2}}}, "structure": {"cell": {"a": 3.597, "c": 11.271}, "sites": [["Y", "1a", 0, 0, 0], ["Y", "2g", 0, 0, 0.3093], ["Mg", "1d", 0.5, 0.5, 0.5], ["Zn", "2h", 0.5, 0.5, 0.1595]], "relaxed_in": "r²SCAN", "starting_structure": "a calculated one from the Alexandria database"}, "ground_state": {"method": "r²SCAN", "program": "dft", "energy_above_hull_meV_per_atom": 1, "magnetic_order": "ferromagnetic", "kind_of_order_is_decided_in_this_method": false}, "notes_on_the_results": {"notes": ["At Zn, a coarser mesh of k-points changes the gradient by 21%.", "At Y1, Y2 and Mg, a coarser mesh of k-points may change the gradient by up to a quarter, or by 0.04 × 10²¹ V/m² where it is small.", "At Mg the asymmetry comes out as 0.00, and 25Mg's coupling and highest NQR line as 0.032 and 0.01 MHz. Only Vzz is given as a value, and it shows only that the gradient is near zero, since in a metal so small a one may be mostly the k-mesh's noise.", "The remaining notes are on the crystal's structure and ground state.", "The magnetic order is undecided, since the lowest states are too close to rank with confidence. DFT often gives a metal weak moments that the real one lacks, so this one's may not be real."]}, "run_times": {"this_property": ["r²SCAN single point with electric field gradients, 2 runs (6 atoms, spin-polarised): 2.4 min (1,296 k-points) and 4.2 min (2,560 k-points) on 16 vCPUs (AMD EPYC)."]}}